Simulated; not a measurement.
{"formula": "AlVO3", "space_group": "P1", "property": "band gap", "method": {"name": "HSE06, without phonons or spin–orbit coupling", "program": "dft", "known_error": "In our tests on seven magnetic oxides of Ti or V, HSE06's gap was 0.9 to 2.2 eV wider than the measured one."}, "notes": ["The least direct gap is taken within one spin.", "HSE06 can hold up moments and open a false gap in a compound that is really a metal, as many with one d electron or a mixed valence are.", "Coordinates of k are in the reciprocal axes of the conventional cell.", "The remaining notes are on the crystal's structure and ground state.", "r²SCAN+U can choose the wrong magnetic order, or give one to a crystal that really has none.", "With a U, an order of the d orbitals can distort a crystal far more than it really does."], "caution": "The crystal's structure or ground state is in some doubt; see the notes after the results.", "structure": {"cell": {"a": 5.764, "b": 5.775, "c": 12.982, "alpha": 77.66, "beta": 77.26, "gamma": 89.91}, "sites": [["Al", "1a", 0, 0, 0], ["Al", "1a", 0.0004, 0.4834, 0.0004], ["Al", "1a", 0.125, 0.8555, 0.7513], ["Al", "1a", 0.3285, 0.3252, 0.3381], ["Al", "1a", 0.5353, 0.7752, 0.9295], ["Al", "1a", 0.6593, 0.651, 0.6769], ["Al", "1a", 0.7822, 0.5263, 0.4304], ["Al", "1a", 0.8762, 0.1272, 0.2436], ["V", "1a", 0.0029, 0.9886, 0.5037], ["V", "1a", 0.169, 0.6583, 0.1738], ["V", "1a", 0.3291, 0.8266, 0.3367], ["V", "1a", 0.3325, 0.3213, 0.8386], ["V", "1a", 0.4898, 0.9908, 0.5019], ["V", "1a", 0.6558, 0.6595, 0.1731], ["V", "1a", 0.6642, 0.1604, 0.6776], ["V", "1a", 0.8296, 0.3193, 0.8386], ["O", "1a", 0.0761, 0.0609, 0.8403], ["O", "1a", 0.0771, 0.5603, 0.3435], ["O", "1a", 0.0795, 0.5735, 0.844], ["O", "1a", 0.0884, 0.0852, 0.3306], ["O", "1a", 0.2118, 0.2443, 0.9925], ["O", "1a", 0.226, 0.739, 0.0054], ["O", "1a", 0.2496, 0.7727, 0.4927], ["O", "1a", 0.2551, 0.2198, 0.4839], ["O", "1a", 0.4032, 0.4299, 0.1921], ["O", "1a", 0.4112, 0.8781, 0.1801], ["O", "1a", 0.4274, 0.8948, 0.6714], ["O", "1a", 0.4387, 0.4174, 0.686], ["O", "1a", 0.5694, 0.5671, 0.3439], ["O", "1a", 0.5756, 0.0649, 0.8419], ["O", "1a", 0.5817, 0.0918, 0.3311], ["O", "1a", 0.5849, 0.5809, 0.8376], ["O", "1a", 0.7394, 0.7394, 0.5154], ["O", "1a", 0.741, 0.2305, 0.511], ["O", "1a", 0.7685, 0.7398, 0.0057], ["O", "1a", 0.793, 0.2477, 0.9907], ["O", "1a", 0.8714, 0.4094, 0.6844], ["O", "1a", 0.9045, 0.8871, 0.671], ["O", "1a", 0.92, 0.4219, 0.1586], ["O", "1a", 0.9197, 0.9107, 0.1596]], "relaxed_in": "r²SCAN+U (U = 1 eV on V)", "starting_structure": "a calculated one from the Materials Project"}, "values": {"band_gap_eV": 2.16, "gap_type": "between opposite spins", "valence_top_at": "zone-boundary point k = (0, 0, 0.5)", "conduction_bottom_at": "Γ", "least_direct_gap_eV": 2.25, "least_direct_gap_at": "zone-boundary point k = (0, 0, 0.5)", "sizes_of_the_largest_moments_within_atomic_spheres_μB": {"V": 1.48}}, "ground_state": {"method": "r²SCAN+U", "program": "dft", "energy_above_hull_meV_per_atom": 92, "band_gap_eV": 0.68, "magnetic_order": "ferrimagnetic", "kind_of_order_is_decided_in_this_method": false}, "notes_on_the_results": {"notes": ["The valence top is in the spin of the negative moments, and the conduction bottom in the other.", "At their nearest, the two edges' k-points lie 0.25 Å⁻¹ apart.", "The remaining notes are on the crystal's structure and ground state.", "The crystal's structure is within 0.1 Å of space group Cm.", "The crystal's relaxation began in space group Cm with 40 atoms in the primitive cell, and didn't keep that symmetry.", "Another structure of this formula, one from the Materials Project in space group R-3, lies 68 meV per atom below the crystal.", "The magnetic order is undecided, since the lowest states are too close to rank with confidence. Its opposed V moments are equal, as in an antiferromagnet, and it counts as ferrimagnetic only because no symmetry relates their sites.", "The gap depends on the order: in r²SCAN+U and on the same k-points, another state, with a net moment of 0.5 μB per formula unit, has a gap that is 0.06 eV wider."]}, "run_times": {"this_property": ["HSE06 single point with band energies (40 atoms, 24 k-points, bands at 6 k-points, spin-polarised): 5.0 min on 16 vCPUs (AMD EPYC)."]}}